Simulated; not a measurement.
{"formula": "Rh2TaSi", "space_group": "I4/mmm", "property": "relaxed structure and formation energy", "method": {"name": "r²SCAN", "program": "dft", "known_error": "On alloys and other crystals with few anions or none in our tests, it missed measured formation enthalpies by 0.05 eV per atom and volumes by 1.5% on average. Its competing phases and elements may have used any of our builds. Put on one zero, their energies agreed within 0.13 meV per atom in nine of ten, but about one magnetic run in fifty ended in another state."}, "notes": ["A learned potential took the relaxation's first steps, and DFT finished it. No distortion of lower symmetry was looked for, except any that an order of spins or orbitals brings, so the crystal may be unstable against one.", "The values with spin–orbit coupling rest on a further run, with no atom moved. All the others leave it out.", "The hull is built from a list of measured and predicted phases of these elements, in the same method. Most of those were relaxed by a learned potential and then loosely by DFT, which in a few left the potential's cell as it was.", "In our tests the cohesive energies of 22 transition metals missed by 0.4 eV per atom on average, and a compound carries its elements' errors in proportion.", "The states at the Fermi level are averaged over about 0.1 eV.", "The formation energy is relative to fcc Rh, bcc Ta and diamond Si.", "Our list of phases has no other structure of this formula, so none was compared."], "values": {"formation_energy_eV_per_atom": -0.656, "energy_above_hull_meV_per_atom": 159, "cohesive_energy_eV_per_atom": 6.53, "band_gap_eV": 0.0, "states_at_fermi_level_per_eV_per_atom": 0.57, "unenhanced_sommerfeld_coefficient_mJ_per_K2_per_mol_of_atoms": 1.35, "density_g_per_cm3": 12.07, "volume_Å3_per_atom": 14.27, "magnetic_order": "none", "formation_energy_with_spin_orbit_eV_per_atom": -0.654, "band_gap_with_spin_orbit_eV": 0.0, "states_at_fermi_level_with_spin_orbit_per_eV_per_atom": 0.59, "dimensions_of_bonding": 3, "is_polar": false, "nearest_neighbours_Å": {"Rh–Si": 2.71, "Rh–Ta": 2.71}, "neighbours": {"Rh": "4 Ta at 2.71 Å, 4 Si at 2.71 Å and 4 Rh at 2.74 Å [cuboctahedron]", "Ta": "8 Rh at 2.71 Å and 4 Si at 2.74 Å [cuboctahedron]", "Si": "8 Rh at 2.71 Å and 4 Ta at 2.74 Å [cuboctahedron]"}, "shortest_distances_of_other_pairs_Å": {"Ta–Ta": 3.88, "Si–Si": 3.88}, "lowest_mixture_of_other_formulas": [{"formula": "TaRhSi", "space_group": "Pnma", "share_of_atoms": 0.536, "formation_energy_eV_per_atom": -0.89, "structure_is_from": "the Materials Project"}, {"formula": "TaRh3", "space_group": "Pm-3m", "share_of_atoms": 0.286, "formation_energy_eV_per_atom": -0.649, "structure_is_from": "the Materials Project"}, {"formula": "Rh3Si2", "space_group": "P-3m1", "share_of_atoms": 0.179, "formation_energy_eV_per_atom": -0.858, "structure_is_from": "the Materials Project"}], "energy_above_that_mixture_meV_per_atom": 159}, "structure": {"cell": {"a": 3.881, "c": 7.579}, "sites": [["Rh", "4d", 0, 0.5, 0.25], ["Ta", "2a", 0, 0, 0], ["Si", "2b", 0, 0, 0.5]], "relaxed_in": "r²SCAN", "before_relaxation": {"source": "a guess, made by putting other elements into a known structure and scaling its cell", "space_group": "I4/mmm", "cell": {"a": 4.022, "c": 7.219}, "sites": [["Rh", "4d", 0, 0.5, 0.25], ["Ta", "2a", 0, 0, 0], ["Si", "2b", 0, 0, 0.5]]}}, "notes_on_the_results": {"notes": ["No lower state came from starting with parallel or opposed spins. The first, coarse run had moments, which died in the relaxation."]}, "run_times": {"relaxation_and_ground_state": ["The learned potential PET-MAD, first guess at the structure, which DFT may not use (4 atoms): 9 s on 4 vCPUs (AMD EPYC).", "r²SCAN single point, 10 runs: from 3 s (4 atoms, 147 k-points, spin-polarised) to 14 s (8 atoms, 300 k-points, spin-polarised, light settings) on 4 vCPUs (AMD EPYC), summing to 87 s.", "r²SCAN relaxation, 2 runs (4 atoms, 800 k-points, spin-polarised, 5 steps): 8 to 15 s each on 4 vCPUs (AMD EPYC).", "r²SCAN relaxation (4 atoms, 3,456 k-points, 4 steps): 9 s on 16 vCPUs (AMD EPYC).", "r²SCAN single point with band energies (4 atoms, 800 k-points, bands at 301 k-points): 11 s on 4 vCPUs (AMD EPYC).", "r²SCAN single point with density of states (4 atoms, 15×15×15 k-mesh): 14 s on 4 vCPUs (AMD EPYC).", "r²SCAN+SOC single point with density of states (4 atoms, 15×15×15 k-mesh): 15 s on 16 vCPUs (AMD EPYC).", "Together these used 16 vCPU-minutes."]}}